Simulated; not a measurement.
{"formula": "PbZn4SiTeO10", "space_group": "Pnma", "property": "elastic stiffness", "method": {"name": "r²SCAN, from the stresses under strains of about 1% with the atoms relaxed, at 0 K", "program": "dft", "known_error": "In our tests of r²SCAN on semiconductors and insulators without moments, the bulk modulus was typically 6% from the measured one (167 crystals), and the shear modulus 4%, mostly too high (57)."}, "notes": ["The constants are the independent ones, in Voigt's notation, with x along a and y in the plane of a and b.", "The first three moduli are a polycrystal's, as Hill's means of Reuss's and Voigt's bounds, and they give the sound speeds and the Debye temperature. The hydrostatic bulk modulus is a single crystal's, in the limit of zero pressure. The minimum conductivity is Cahill's estimate of what vibrations alone would carry in the same solid fully disordered, at high temperature, and isn't the crystal's.", "An elastically stable crystal can still have unstable vibrations.", "The values leave out spin–orbit coupling.", "The remaining notes are on the crystal's structure and ground state.", "The gap in r²SCAN is typically 20 to 30% too narrow, by our tests."], "structure": {"cell": {"a": 6.539, "b": 15.584, "c": 8.28}, "sites": [["Pb", "4c", 0.0566, 0.25, 0.0881], ["Zn", "8d", 0.0273, 0.5661, 0.6215], ["Zn", "8d", 0.2147, 0.6358, 0.271], ["Si", "4c", 0.0662, 0.25, 0.5108], ["Te", "4a", 0, 0, 0], ["O", "4c", 0.1948, 0.25, 0.3437], ["O", "4c", 0.22, 0.25, 0.668], ["O", "8d", 0.0247, 0.0858, 0.8296], ["O", "8d", 0.0255, 0.0896, 0.1581], ["O", "8d", 0.0834, 0.6664, 0.4813], ["O", "8d", 0.2075, 0.0148, 0.5058]], "relaxed_in": "r²SCAN", "starting_structure": "a calculated one from the Materials Project"}, "values": {"bulk_modulus_GPa": 116, "shear_modulus_GPa": 52.2, "young_modulus_GPa": 136, "poisson_ratio": 0.3, "elastically_stable": true, "elastic_constants_GPa": {"C11": 216, "C12": 75.9, "C13": 80.4, "C22": 175, "C23": 81.9, "C33": 183, "C44": 47.7, "C55": 51.4, "C66": 51.4}, "density_g_per_cm3": 6.17, "hydrostatic_bulk_modulus_GPa": 116, "bulk_modulus_bounds_GPa": [116, 117], "shear_modulus_bounds_GPa": [51.9, 52.5], "universal_anisotropy_index": 0.06, "bulk_over_shear_modulus": 2.23, "young_moduli_along_x_y_z_GPa": [169, 130, 134], "linear_compressibilities_along_x_y_z_per_TPa": [2.37, 3.31, 2.94], "longitudinal_sound_speed_km_per_s": 5.49, "transverse_sound_speed_km_per_s": 2.91, "mean_sound_speed_km_per_s": 3.25, "debye_temperature_K": 418, "minimum_lattice_thermal_conductivity_W_per_m_K": 1.2}, "ground_state": {"method": "r²SCAN", "program": "dft", "energy_above_hull_meV_per_atom": 0, "magnetic_order": "none"}, "run_times": {"this_property": ["r²SCAN relaxation in a fixed cell for the elastic constants, 7 runs (68 atoms, 24 k-points): from 18 s (1 step) to 2.4 min (6 steps) on 16 vCPUs, summing to 8.9 min."]}}